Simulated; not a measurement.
{"formula": "MgV5Ru6", "space_group": "Immm", "property": "Mössbauer parameters", "of": {"nucleus": "99Ru"}, "method": {"name": "r²SCAN", "program": "our DFT code", "known_error": "In our tests its isomer shifts missed 11 measured ones by 0.06 mm/s on average, of a range of 1.9."}, "notes": ["The parameters are for atoms at rest. Velocities are for the γ ray of 89.4 keV. The coupling is eQVzz, for the excited level's tabulated quadrupole moment Q of +231 mb (Stone, IAEA, INDC(NDS)-0833, 2021). A site's number counts its element's sites in the structure's order.", "The hyperfine field rests on the calculated magnetic order, leaves out its orbital and dipolar parts, which can be as large, and isn't given as a value. In our tests on two oxides, with parallel spins, it was 0.9 and 2.9 times the measured one.", "The isomer shift is against Ru metal, from the density at the nucleus by a straight line that is fitted to the measured shifts of 11 sites. Four of those are complex ions, which we calculated in salts of our own choice. We haven't compared this nucleus's calculated couplings with measured ones.", "The gradients are those of the magnetic state, whose order, uneven filling of the orbitals or slight distortion can give a site a gradient or an asymmetry that the structure's symmetry forbids.", "The remaining notes are on the crystal's structure and ground state.", "r²SCAN can give a metal moments that are too large, or that the real one lacks, and can choose the wrong order."], "structure": {"cell": {"a": 4.245, "b": 6, "c": 12.704}, "sites": [["Mg", "2a", 0, 0, 0], ["V", "2d", 0.5, 0, 0.5], ["V", "4i", 0, 0, 0.3348], ["V", "4j", 0.5, 0, 0.1661], ["Ru", "4h", 0, 0.2452, 0.5], ["Ru", "8l", 0, 0.252, 0.1697]], "relaxed_in": "r²SCAN", "starting_structure": "a calculated one from the Alexandria database"}, "values": {"sites": {"Ru1": {"isomer_shift_mm_per_s": 0.0, "quadrupole_coupling_mm_per_s": -0.09, "Vzz_1e21_V_per_m2": -1.15, "asymmetry": 0.78, "Vzz_axis": "along b", "contact_hyperfine_field_T": null}, "Ru2": {"isomer_shift_mm_per_s": 0.03, "quadrupole_coupling_mm_per_s": 0.06, "Vzz_1e21_V_per_m2": 0.73, "asymmetry": 0.19, "Vzz_axis": "along b", "contact_hyperfine_field_T": null}}, "mean_isomer_shift_mm_per_s": 0.02}, "ground_state": {"method": "r²SCAN", "program": "our DFT code", "energy_above_hull_meV_per_atom": 19, "magnetic_order": "ferromagnetic"}, "repeats": [{"of": "a Mössbauer calculation", "report": ["Where the record gives no value, any figure that this repeat has for it isn't a value either.", "Mössbauer parameters of ⁹⁹Ru, by VASP in r²SCAN, for the crystal at rest. Every atom is held where it was in our DFT code's calculation of the quadrupole splitting.", "Ru1: quadrupole coupling eQVzz −0.09 mm/s, from Vzz = −1.19 along b and η = 0.25.", "Ru2: quadrupole coupling eQVzz +0.07 mm/s, from Vzz = +0.90 at 32° to its shortest bond (to V) and η = 0.59.", "Vzz is in 10²¹ V/m², and the coupling is for Q = +231 mb, which is the excited level's.", "By ABINIT in r²SCAN, with every atom held where it was in our DFT code's calculation, the isomer shift of ⁹⁹Ru is −0.03 mm/s at Ru1 and +0.01 mm/s at Ru2, with a mean of 0.00. ABINIT freezes the core electrons, so it has a straight-line calibration of its own, which misses 11 measured sites by 0.06 mm/s on average.", "ABINIT's shift is for our DFT code's structure, and comes from a line of its own, fitted to nearly the same measured crystals. The number of sites follows from the structure, which the repeat holds, so it isn't checked."]}], "notes_on_the_results": {"notes": ["At Ru1 the calculation gives a contact hyperfine field of −1.3 T, counted as positive along the crystal's net spin moment.", "At Ru2 the calculation gives a contact hyperfine field of −2.9 T, counted as positive along the crystal's net spin moment.", "By Löwdin's projections, Ru1's d orbitals hold 7.48 electrons, and dxy + dx²−y² − (dxz + dyz)/2 − dz² is −0.01, with z along the axis of Vzz; Ru2's d orbitals hold 7.40 electrons, and dxy + dx²−y² − (dxz + dyz)/2 − dz² is +0.01, with z along the axis of Vzz. These counts move charge from anions to cations, so they compare only between sites with like neighbours, and to about 0.03 electron. A positive imbalance makes Vzz more positive, but uneven p orbitals, which aren't counted, often outweigh it."]}, "run_times": {"this_property": ["Our DFT code, r²SCAN single point with electric field gradients, 2 runs (12 atoms, spin-polarised): 42 s (540 k-points) and 62 s (1,125 k-points) on 16 vCPUs (AMD EPYC).", "Our DFT code, r²SCAN single point (12 atoms, 540 k-points, spin-polarised): 38 s on 16 vCPUs (AMD EPYC).", "Together these used 38 vCPU-minutes."]}}